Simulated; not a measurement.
{"formula": "Bi4Si3O12", "space_group": "I-43d", "property": "the elastic constants, and the bulk, shear and Young's moduli", "method": {"name": "small strains, starting from the crystal as relaxed in RPBE", "program": "our DFT code", "run_in": "RPBE", "as_run": ["Our DFT code strained the relaxed crystal, in RPBE."], "in_general": "The cell is strained slightly along each independent direction, its atoms are relaxed, and the elastic constants are read from the stresses, in the ground state's own method and magnetic order. The moduli are Hill's means for a dense polycrystal at 0 K. They say how a perfect crystal gives at first, and nothing of when it yields or breaks. Our DFT code, VASP or ABINIT gives the forces and stresses, and our own scripts fit the constants to them. Outside our DFT code they also relax the atoms, and they correct VASP's stress for its cutoff."}, "notes": ["Our DFT code strained the relaxed crystal, in RPBE."], "structure": {"cell": {"a": 10.634}, "sites": [["Bi", "16c", 0.0903, 0.0903, 0.0903], ["Si", "12a", 0.375, 0, 0.25], ["O", "48e", 0.04, 0.1163, 0.6906]], "relaxed_in": "RPBE", "starting_structure": "a measured one from the Crystallography Open Database"}, "values": {"bulk_modulus_in_GPa": 39, "shear_modulus_in_GPa": 43, "Young's_modulus_in_GPa": 94}, "notes_on_the_results": {"notes": ["Elastic constants in GPa (atoms relaxed under strains of about 1%): C₁₁ = 96.2, C₁₂ = 10.7, C₄₄ = 43.0.", "A polycrystal, by Hill's mean: bulk modulus 39.2 GPa, shear modulus 42.9 GPa, Young's modulus 94.3 GPa, Poisson's ratio 0.10."]}, "run_times": {"this_calculation": ["Our DFT code, RPBE relaxation in a fixed cell for the elastic constants, 3 runs (38 atoms, 32 k-points): from 12 s (1 step) to 56 s (8 steps) on 16 vCPUs, summing to 1.9 min."]}}